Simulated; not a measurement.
{"material": "amorphous SiO₂/largely crystalline HfO₂ with an oxide layer of 50% Mo and 50% Pm", "family": "dipole layers between amorphous silica and largely crystalline hafnia", "design": {"dopant": "Mo", "codopant": "Pm", "share": 50}, "added_cations_1e14_per_cm2": {"Mo": 3.63, "Pm": 3.63}, "method": "Learned potentials made this structure. NEP89 quenched the two films, and PET-MAD relaxed them, and then, with every mass set to 25 u, melted the middle of the stack at 5000 K, held it at 3200 K for 4.5 ps, cooled it to 1400 K in 9 ps and then to 100 K, and relaxed it. r²SCAN in our DFT code at 500 eV (PAW, Γ point, dipole correction) then relaxed it for up to 12 steps, towards 0.12 eV/Å. Atoms tagged 0 stayed where the potentials put them, and those tagged 2 moved as one body. The undoped stacks' and crystalline oxides' values were calculated beforehand in our DFT code, with the same PAW files. A threshold shift is the vacuum step of a blank, which is the same stack with a layer of HfO₂, less this stack's. The learned potential is poor for open 4f shells, so it melted La in place of Pm, and only the DFT relaxation tells the two apart. There Pm is trivalent, with its 4f electrons held in the core, so their levels are left out of the gap.", "check_against_measurements": "This method missed its check: for six elements, differences between mean shifts were 0.32 V off, where 0.25 was allowed and predicting no change gives 0.44. That supports a large change's direction, and not its size. The other quantities are unchecked. No measured shift was compared for Mo. No measured shift was compared for Pm.", "limits": "There is no silicon channel, gate metal or fixed charge, and the layer was put at the interface by hand. The potentials have no explicit long-range electrostatics. PET-MAD's energies favour large dipoles more than r²SCAN's do, so it probably exaggerates differences between layers. The slab's free faces can set its gap. The melt's height is fixed by an assumed volume for each oxide, which the added thickness mostly repeats.", "note": "This is one small glass. Its step scatters from glass to glass by 0.6 to 1.2 V, depending on the layer, so only the mean of many is a prediction. A state's shares are as our DFT code divides it among the atoms, and another division would give other shares.", "caution": "Some of these results are doubtful; see the notes after them.", "zero_of_the_shifts": "The blank only adds HfO₂ to HfO₂, which should shift nothing, yet its vacuum step lies 0.26 ± 0.05 V from that of the stack with no layer, for an unknown cause. So the zero of these shifts is unsure by about that much, and those from the blank were mostly more negative than the measured ones.", "threshold_shift_of_all_cells_V": {"mean": -0.366, "standard_error": 0.074, "cells": 124, "mean_from_the_stack_with_no_layer": -0.095}, "r2SCAN": {"vacuum_step_hafnia_less_silica_eV": -0.425, "slab_gap_eV": 2.329, "highest_filled_state_shares": {"O": 0.95, "Si": 0.0, "Hf": 0.05, "Mo": 0.0, "Pm": 0.0}, "lowest_empty_state_shares": {"O": 0.37, "Si": 0.01, "Hf": 0.03, "Mo": 0.58, "Pm": 0.01}, "threshold_shift_V": -1.397, "largest_force_left_eV_per_angstrom": 1.043, "dopants": {"Mo": {"effective_coordination_number": 4.18, "oxygen_bond_angstrom": 1.8, "share_of_its_oxygens_on_Si": 0.12, "share_of_its_oxygens_on_Hf": 0.41}, "Pm": {"effective_coordination_number": 5.8, "oxygen_bond_angstrom": 2.374, "share_of_its_oxygens_on_Si": 0.13, "share_of_its_oxygens_on_Hf": 0.7}}, "Si_O_Si_bridges": 46, "oxygens_on_one_Si": 4, "O_O_bonds": 0}, "structure_from_the_learned_potentials": {"cell_angstrom": [10.5, 10.5, 30.0], "elements": "O O Si O O O O O O Si Si Si Si O O Si O Si O O O Si Si O O Si O O Si O O O O Si O Si Si O O Si O O O O O O O O Si O O O Si O O O O Si Si Si Si O Si Si O O O O O Si O O Hf O O Hf O Hf Hf O O O Hf Hf O O Hf O Hf O Hf O O O Hf O Hf O O O O O Hf O O O O O O O O O O O O O O O O Hf O O Hf Hf O O O Hf O O Hf Hf O O O Hf O O Hf Hf O Hf Hf Hf O Mo O O O Pm Pm Mo O O O O Pm O O O Mo Mo O O Pm O O O O O", "tags": "11001001010010001110111011101010100111100110100101100101011000010011101021212121212121112222221211111221222211121111211111121122221122221221212211111111111111111111111111", "positions_angstrom": [[0.051, 1.516, 13.02], [4.449, 8.438, 9.85], [0.344, 5.976, 6.159], [9.718, 9.804, 5.348], [2.222, 2.984, 12.71], [4.152, 6.838, 7.846], [7.251, 0.693, 5.232], [9.716, 4.585, 9.995], [0.529, 8.757, 7.467], [6.982, 10.212, 11.343], [0.458, 9.596, 8.839], [3.5, 6.407, 6.419], [4.588, 5.435, 11.749], [6.832, 5.11, 6.709], [0.654, 3.058, 7.891], [5.507, 4.121, 6.578], [6.926, 10.333, 9.72], [9.502, 8.441, 11.226], [7.365, 5.37, 8.982], [6.113, 8.684, 7.852], [1.266, 2.265, 10.501], [6.155, 4.241, 9.285], [9.689, 5.26, 11.503], [4.323, 5.068, 5.962], [0.367, 8.838, 12.041], [1.803, 9.369, 11.483], [2.978, 5.317, 11.627], [5.189, 3.599, 8.086], [0.361, 2.074, 9.174], [5.562, 2.706, 5.706], [8.554, 4.068, 11.948], [8.28, 10.356, 7.436], [0.464, 5.855, 15.284], [6.818, 10.139, 8.119], [4.544, 0.043, 5.316], [1.377, 1.779, 12.06], [2.026, 4.596, 12.721], [5.598, 9.522, 11.896], [9.705, 8.964, 9.687], [5.759, 1.071, 5.869], [3.595, 9.379, 7.466], [5.107, 6.936, 11.952], [7.08, 3.093, 9.959], [9.48, 6.137, 7.089], [0.511, 5.046, 12.411], [8.721, 3.647, 7.44], [3.735, 7.748, 5.457], [1.718, 9.346, 9.861], [0.486, 8.895, 5.832], [9.369, 2.059, 9.85], [9.302, 6.819, 11.41], [1.92, 6.02, 6.637], [4.563, 8.34, 8.27], [8.749, 0.008, 14.62], [1.916, 9.595, 5.388], [5.196, 4.807, 10.424], [0.292, 7.362, 5.263], [4.566, 8.38, 11.449], [4.213, 4.683, 14.586], [8.717, 0.44, 5.964], [3.476, 9.358, 5.838], [0.119, 4.393, 5.681], [10.071, 3.192, 6.675], [8.609, 3.373, 10.401], [9.642, 1.796, 5.962], [0.574, 0.648, 8.463], [3.048, 8.497, 11.996], [2.124, 0.36, 12.046], [7.14, 1.129, 12.063], [8.234, 5.179, 7.576], [8.188, 9.182, 11.763], [5.866, 0.78, 7.465], [6.667, 5.959, 23.241], [10.072, 3.049, 20.694], [4.918, 7.073, 22.95], [8.246, 3.116, 16.888], [6.666, 4.586, 24.713], [4.859, 9.738, 20.551], [1.42, 3.296, 24.341], [6.611, 3.236, 20.588], [3.169, 4.587, 24.712], [8.482, 2.882, 18.91], [8.418, 8.546, 24.337], [1.464, 9.747, 20.698], [1.421, 9.801, 22.754], [9.445, 1.385, 16.914], [8.402, 9.542, 20.673], [9.925, 4.362, 17.296], [3.167, 5.959, 23.239], [3.168, 9.836, 24.713], [10.168, 0.713, 23.237], [10.168, 4.589, 24.714], [3.168, 2.146, 24.768], [6.668, 7.396, 24.766], [3.347, 7.015, 19.104], [1.42, 4.55, 22.757], [8.479, 4.325, 20.593], [6.451, 2.362, 17.408], [3.121, 0.401, 21.139], [5.012, 0.633, 19.099], [5.066, 0.776, 14.353], [8.416, 4.551, 22.758], [8.418, 3.295, 24.341], [10.182, 0.469, 21.009], [10.168, 2.148, 24.765], [3.167, 7.395, 24.764], [4.918, 1.824, 22.951], [10.168, 7.398, 24.765], [6.671, 8.478, 20.956], [5.029, 5.728, 18.991], [2.436, 4.551, 17.005], [8.416, 9.8, 22.753], [2.796, 8.003, 17.466], [10.283, 8.434, 20.604], [1.397, 6.26, 19.08], [2.968, 8.453, 20.456], [8.418, 7.075, 22.95], [10.361, 8.224, 17.424], [6.704, 5.756, 21.108], [6.712, 1.652, 19.356], [0.698, 0.055, 15.51], [6.706, 0.468, 21.105], [6.647, 7.049, 19.484], [6.668, 0.71, 23.24], [1.322, 2.506, 18.642], [3.222, 0.202, 16.607], [10.167, 9.839, 24.707], [1.419, 8.546, 24.337], [4.918, 9.797, 22.756], [1.42, 1.827, 22.95], [10.024, 6.952, 19.263], [10.169, 1.635, 19.192], [4.919, 4.548, 22.755], [6.669, 2.146, 24.767], [6.669, 9.837, 24.712], [4.918, 8.543, 24.339], [4.872, 6.047, 15.244], [8.418, 1.826, 22.949], [3.168, 0.71, 23.241], [1.49, 9.36, 17.116], [1.418, 7.076, 22.948], [4.973, 4.526, 20.646], [10.167, 5.961, 23.241], [4.919, 3.295, 24.339], [6.048, 9.59, 16.39], [9.991, 1.205, 14.818], [5.041, 8.281, 19.105], [3.797, 3.26, 19.743], [8.549, 2.554, 14.904], [3.619, 2.439, 17.624], [6.519, 2.472, 13.678], [6.64, 6.36, 15.712], [8.302, 0.307, 19.045], [2.666, 5.0, 14.173], [0.707, 2.906, 15.276], [8.289, 8.246, 19.043], [1.554, 4.19, 20.352], [3.337, 5.743, 21.054], [4.58, 3.364, 15.361], [1.072, 10.359, 18.776], [0.847, 4.47, 16.186], [4.569, 10.041, 15.518], [5.034, 4.557, 13.087], [6.843, 7.15, 17.256], [8.341, 9.447, 16.971], [7.497, 7.358, 14.635], [10.021, 5.723, 21.024], [3.931, 8.713, 14.685], [8.343, 5.7, 19.086], [7.38, 4.751, 15.789]]}, "structure_after_r2SCAN": {"cell_angstrom": [10.5, 10.5, 30.0], "elements": "O O Si O O O O O O Si Si Si Si O O Si O Si O O O Si Si O O Si O O Si O O O O Si O Si Si O O Si O O O O O O O O Si O O O Si O O O O Si Si Si Si O Si Si O O O O O Si O O Hf O O Hf O Hf Hf O O O Hf Hf O O Hf O Hf O Hf O O O Hf O Hf O O O O O Hf O O O O O O O O O O O O O O O O Hf O O Hf Hf O O O Hf O O Hf Hf O O O Hf O O Hf Hf O Hf Hf Hf O Mo O O O Pm Pm Mo O O O O Pm O O O Mo Mo O O Pm O O O O O", "tags": "11001001010010001110111011101010100111100110100101100101011000010011101021212121212121112222221211111221222211121111211111121122221122221221212211111111111111111111111111", "positions_angstrom": [[0.002, 1.94, 12.87], [4.42, 8.502, 9.837], [0.344, 5.976, 6.159], [9.718, 9.804, 5.348], [2.335, 3.087, 12.604], [4.152, 6.838, 7.846], [7.251, 0.693, 5.232], [9.72, 4.604, 9.946], [0.529, 8.757, 7.467], [7.022, 10.329, 11.334], [0.458, 9.596, 8.839], [3.5, 6.407, 6.419], [4.626, 5.531, 11.703], [6.832, 5.11, 6.709], [0.654, 3.058, 7.891], [5.507, 4.121, 6.578], [6.945, 10.368, 9.702], [9.499, 8.479, 11.23], [7.37, 5.403, 8.965], [6.113, 8.684, 7.852], [1.355, 2.349, 10.42], [6.177, 4.26, 9.267], [9.692, 5.314, 11.441], [4.323, 5.068, 5.962], [0.381, 8.818, 12.04], [1.787, 9.439, 11.501], [3.022, 5.417, 11.527], [5.189, 3.599, 8.086], [0.394, 2.08, 9.167], [5.562, 2.706, 5.706], [8.552, 4.126, 11.892], [8.28, 10.356, 7.436], [0.782, 6.624, 15.103], [6.818, 10.139, 8.119], [4.544, 0.043, 5.316], [1.384, 1.933, 11.999], [2.073, 4.686, 12.619], [5.636, 9.629, 11.863], [9.713, 8.953, 9.675], [5.759, 1.071, 5.869], [3.595, 9.379, 7.466], [5.117, 7.038, 11.891], [7.117, 3.102, 9.892], [9.48, 6.137, 7.089], [0.556, 5.127, 12.289], [8.721, 3.647, 7.44], [3.735, 7.748, 5.457], [1.716, 9.378, 9.874], [0.486, 8.895, 5.832], [9.414, 2.062, 9.868], [9.244, 6.858, 11.384], [1.92, 6.02, 6.637], [4.563, 8.34, 8.27], [8.77, 0.633, 14.599], [1.916, 9.595, 5.388], [5.263, 4.842, 10.426], [0.292, 7.362, 5.263], [4.59, 8.499, 11.435], [4.258, 4.877, 14.559], [8.717, 0.44, 5.964], [3.476, 9.358, 5.838], [0.119, 4.393, 5.681], [10.071, 3.192, 6.675], [8.631, 3.375, 10.381], [9.642, 1.796, 5.962], [0.574, 0.648, 8.463], [3.097, 8.669, 12.043], [1.986, 0.447, 12.069], [7.205, 1.286, 11.969], [8.234, 5.179, 7.576], [8.238, 9.314, 11.758], [5.866, 0.78, 7.465], [6.854, 6.754, 22.973], [10.267, 3.872, 20.446], [5.106, 7.868, 22.682], [8.288, 3.952, 16.674], [6.853, 5.381, 24.445], [5.023, 10.502, 20.3], [1.607, 4.091, 24.073], [6.788, 4.025, 20.382], [3.356, 5.382, 24.444], [8.642, 3.645, 18.691], [8.606, 9.341, 24.069], [1.651, 10.529, 20.441], [1.608, 10.596, 22.486], [9.593, 2.149, 16.735], [8.592, 10.3, 20.423], [10.128, 5.024, 16.985], [3.354, 6.754, 22.97], [3.355, 10.631, 24.445], [10.356, 1.508, 22.969], [10.355, 5.384, 24.446], [3.356, 2.941, 24.5], [6.856, 8.19, 24.498], [3.518, 7.756, 18.874], [1.607, 5.345, 22.489], [8.661, 5.115, 20.336], [6.528, 3.269, 17.309], [3.302, 1.182, 20.869], [5.156, 1.431, 18.878], [5.077, 0.985, 14.028], [8.604, 5.346, 22.49], [8.606, 4.09, 24.072], [10.364, 1.252, 20.747], [10.356, 2.942, 24.497], [3.355, 8.19, 24.495], [5.106, 2.619, 22.682], [10.356, 8.193, 24.497], [6.842, 9.25, 20.67], [5.225, 6.516, 18.704], [2.569, 4.993, 16.732], [8.604, 10.595, 22.485], [2.905, 8.68, 17.238], [10.497, 9.206, 20.316], [1.581, 6.913, 18.815], [3.134, 9.22, 20.206], [8.605, 7.87, 22.681], [10.507, 8.966, 17.186], [6.894, 6.56, 20.819], [6.89, 2.443, 19.152], [0.814, 0.782, 15.33], [6.885, 1.234, 20.852], [6.824, 7.836, 19.178], [6.855, 1.505, 22.972], [1.558, 3.22, 18.519], [3.451, 0.762, 16.376], [10.355, 10.634, 24.438], [1.607, 9.341, 24.069], [5.105, 10.592, 22.488], [1.607, 2.622, 22.682], [10.224, 7.685, 19.003], [10.346, 2.441, 18.973], [5.106, 5.343, 22.487], [6.856, 2.94, 24.498], [6.856, 10.632, 24.444], [5.106, 9.338, 24.071], [4.833, 6.252, 15.202], [8.605, 2.621, 22.681], [3.355, 1.505, 22.973], [1.643, 10.067, 16.879], [1.605, 7.87, 22.68], [5.157, 5.316, 20.378], [10.354, 6.756, 22.973], [5.106, 4.09, 24.071], [6.395, 10.959, 16.439], [10.007, 1.873, 14.74], [5.194, 9.063, 18.834], [3.942, 4.08, 19.518], [8.381, 3.166, 14.77], [3.729, 2.992, 17.556], [6.531, 2.651, 13.53], [6.482, 7.128, 15.478], [8.466, 1.061, 18.806], [2.699, 5.14, 14.062], [0.576, 3.603, 14.883], [8.494, 8.988, 18.827], [1.75, 4.979, 20.121], [3.508, 6.527, 20.78], [4.597, 3.533, 15.307], [1.28, 11.11, 18.499], [1.025, 5.123, 15.854], [4.949, 10.59, 15.535], [5.076, 4.684, 13.054], [7.03, 8.204, 16.809], [8.536, 10.213, 16.889], [7.173, 7.611, 14.011], [10.21, 6.506, 20.756], [4.958, 8.9, 15.156], [8.534, 6.454, 18.793], [7.432, 5.679, 15.886]]}, "notes_on_the_results": {"known_limit": "Where our DFT code holds a lanthanide's 4f shell in the core, it uses pslibrary's PAW files with an added f projector. That projector was set by agreement with VASP, so a repeat in VASP isn't wholly independent. "}, "run_times": ["melt and quench of 2 cells with the learned potential PET-MAD, 64 runs (170 atoms): 2,472 to 7,018 s each on 4 vCPUs (AMD EPYC, Intel Xeon).", "r²SCAN relaxation in our DFT code, 126 runs (170 atoms): 130 to 1,284 s each on 16 vCPUs (AMD EPYC, Intel Xeon).", "HSE06 single point in our DFT code, 4 runs (170 atoms): 498 to 1,972 s each on 16 vCPUs (AMD EPYC, Intel Xeon)."]}